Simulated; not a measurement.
{"formula": "Cu13Ge3MoS16", "space_group": "P-43n", "property": "surface energy and work function", "of": {"face": "(1 1 1)", "terminations": ["Mo, with 16 S at 0.76 Å beneath it as cut", "Cu13Ge3, with 16 S at 0.76 Å beneath it as cut"]}, "method": {"name": "r²SCAN on a slab", "program": "dft", "known_error": "In our r²SCAN tests, work functions were 0.2 eV too low on average and up to 0.7 (37 faces of 16 crystals), and five elements' mean surface energies within 21% of measurement; compounds' are untested."}, "notes": ["The surface stress is rough: in our test on one face of a metal, it went from 0.8 to 1.9 N/m with the mesh and the thickness.", "The cut breaks 6.7 Cu–S (2.26 to 2.35 Å), 1.6 Cu–Mo (2.72 Å), 1.6 Ge–S (2.25 Å) and 0.5 Mo–S (2.27 Å) bonds per nm², for the two new faces together.", "The slab's two sides differ, so its energy and stress are their means, and any pair of numbers is in the order of the terminations.", "The slab is bare and stoichiometric. A learned potential (PET-OMat) chose its cut and starting positions, from which r²SCAN relaxed it, with its middle held. A reconstruction may have been missed, and no other thickness was tried."], "structure": {"cell": {"a": 10.549}, "sites": [["Cu", "6c", 0.25, 0.5, 0], ["Cu", "8e", 0.2472, 0.2472, 0.2472], ["Cu", "12f", 0.2581, 0, 0], ["Ge", "6d", 0.25, 0, 0.5], ["Mo", "2a", 0, 0, 0], ["S", "8e", 0.3759, 0.3759, 0.3759], ["S", "24i", 0.1216, 0.3737, 0.6286]], "relaxed_in": "r²SCAN", "starting_structure": "a measured one from the Crystallography Open Database", "slab": {"atoms": 132, "thickness_A": 12.2, "surface_cell": {"a": 14.92, "b": 14.92, "gamma": 60.0}}}, "values": {"mean_surface_energy_J_per_m2": 0.66, "work_function_eV": [5.78, 4.71], "mean_tensile_surface_stress_averaged_over_directions_N_per_m": 0.1, "outer_atoms_move_out_from_slab_middle_A": [{"Mo": -0.06}, {"Cu": {"least": -0.75, "greatest": -0.41}, "Ge": 0.53}]}, "ground_state": {"method": "r²SCAN", "program": "dft", "energy_above_hull_meV_per_atom": 0, "magnetic_order": "none"}, "notes_on_the_results": {"notes": ["Another cut of this face gives 0.75 J/m², as the mean of its two sides.", "The remaining notes are on the crystal's structure and ground state.", "The ground state's Fermi level lies less than 0.1 eV below a gap of about 0.7 eV, with 2 holes between them for every 66 atoms."]}, "run_times": {"this_property": ["The learned potential PET-OMat, first guess at the structure, which DFT may not use (66 atoms): 9 s on 4 vCPUs (Intel Xeon).", "The learned potential PET-OMat, screening and relaxations of candidate slabs, 5 runs: from 10 s (at most 112 atoms) to 4.0 min (at most 165 atoms, 2 faces) on 16 vCPUs, summing to 10 min.", "r²SCAN relaxation in a fixed cell, 6 runs (cell with vacuum): from 5.6 min (132 atoms, 9 k-points, 5 steps) to 15 min (132 atoms, 12 k-points, 7 steps) on 16 vCPUs (Intel Xeon), summing to 54 min.", "r²SCAN single point, 9 runs: from 2.8 min (66 atoms, 36 k-points, cell with vacuum) to 14 min (66 atoms, 216 k-points) on 16 vCPUs (Intel Xeon), summing to 63 min.", "Together these used 34 vCPU-hours.", "These runs were for 6 cuts of its faces together."]}}